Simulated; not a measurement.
{"formula": "GdBi2O4Br", "space_group": "P4/mmm", "property": "refractive index and optical absorption", "method": {"name": "r²SCAN by independent particles, moved to HSE06's gap, without excitons, local fields, phonons or spin–orbit coupling", "program": "dft", "known_error": "We have no test on magnets, and in our tests on 54 other crystals with direct gaps over 1.2 eV, it missed the refractive index measured below the gap by 3% on average."}, "notes": ["In a magnet one shift for all transitions is crude, and those within an ion's own shell, which colour many such crystals, are missing. If p, d or f levels of Bi form a band edge, spin–orbit coupling mixes them, which can brighten a weak or forbidden transition, though not one that parity forbids, and can shrink the spread between polarisations. r²SCAN misplaces the f levels of Gd, so the transitions from or to them are unreliable.", "Spin–orbit coupling, which is left out, narrows the band gap by an estimated 0.22 eV, and may move the onsets by as much.", "The onsets share the error of HSE06's gap. In our tests on 56 compounds of Tl, Pb or Bi, HSE06 without spin–orbit coupling missed the measured gap by 0.5 eV on average, and was usually too wide.", "The remaining notes are on the crystal's structure and ground state.", "The gap in r²SCAN is typically 20 to 30% too narrow, by our tests.", "With spin–orbit coupling a gap in r²SCAN is usually too narrow, so it needn't be nearer the real one than the gap without.", "r²SCAN can choose the wrong magnetic order, or give one to a crystal that really has none."], "caution": "Some of these results are doubtful; see the notes after them.", "values": {"refractive_index_at_long_wavelengths": 2.25, "electronic_permittivity": 5.08, "refractive_index_at_589_nm": 2.34, "refractive_index_at_589_nm_by_polarisation": {"across c": 2.37, "along c": 2.26}, "birefringence_at_long_wavelengths": 0.101, "birefringence_at_589_nm": 0.109, "abbe_number": null, "onset_of_direct_absorption_at_1_per_μm_eV": 3.33, "onset_above_band_gap_eV": 1.09, "onset_of_direct_absorption_at_10_per_μm_eV": 4.51, "direct_absorption_at_589_nm_per_μm": 0, "efficiency_of_an_ideal_solar_cell_0.5_μm_thick_by_direct_absorption_percent": 1.5}, "structure": {"cell": {"a": 3.904, "c": 9.291}, "sites": [["Gd", "1a", 0, 0, 0], ["Bi", "2h", 0.5, 0.5, 0.2694], ["O", "4i", 0, 0.5, 0.152], ["Br", "1b", 0, 0, 0.5]], "relaxed_in": "r²SCAN", "starting_structure": "a measured one from the Crystallography Open Database"}, "ground_state": {"method": "r²SCAN", "program": "dft", "energy_above_hull_meV_per_atom": 0, "magnetic_order": "antiferromagnetic"}, "notes_on_the_results": {"notes": ["Every transition is moved up by 0.91 eV, which makes the least direct gap 2.83 eV, as in HSE06. The band gap in HSE06 is 2.24 eV, and without phonons nothing is absorbed between the two.", "The transition across r²SCAN's least direct gap is forbidden or nearly so: its Kane energy 2|p|²/m is under 0.01 eV. The first transition at that point whose mean Kane energy is 1 eV or more lies 0.95 eV higher.", "Direct absorption that is under 1 per μm, but can still matter in a thick piece, begins at the least direct gap of 2.83 eV.", "Some polarisation reaches 1 per μm at 3.13 eV, and at 3.75 eV all of them do, a spread of 0.62 eV. By axis, it is first reached at 3.75 eV across c and 3.13 eV along c.", "Up to 10 eV, the mean ε₂, smoothed, has a peak of 11 at 7.0 eV.", "The mean index rises by 0.0660 from 656 to 486 nm, for an Abbe number of 20.3, which doesn't count, since with phonons the crystal would absorb some of that light across its indirect gap.", "Sunlight (AM1.5G) offers 10.0 mA/cm² above the band gap of 2.24 eV, of which a film 500 nm thick on a mirror, with no reflection at its front, absorbs 0.9 by direct transitions. With only the radiative loss of a perfect absorber with that gap, a film's efficiency would be 1.5%. With so indirect a gap a real film also absorbs with a phonon's help, as silicon does, and could be far more efficient."]}, "run_times": {"this_property": ["HSE06 single point with band energies (16 atoms, 32 k-points, bands at 2 k-points, spin-polarised): 37 s on 16 vCPUs (AMD EPYC).", "PBEsol+U single point (16 atoms, 9 k-points, spin-polarised): 4 s on 4 vCPUs (AMD EPYC).", "HSE06 single point (16 atoms, 32 k-points, spin-polarised): 86 s on 16 vCPUs (AMD EPYC).", "r²SCAN single point with independent-particle optics, 2 runs (16 atoms, 128 k-points, spin-polarised): 68 s (1 k-point for the optics, 49 empty bands) and 15 min (81 empty bands) on 4 vCPUs (AMD EPYC).", "Together these used 97 vCPU-minutes."]}}